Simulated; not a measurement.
{"formula": "GaPSe4", "space_group": "C2/c", "property": "band gap", "method": {"name": "HSE06, without phonons or spin–orbit coupling, but for the values that name the coupling", "program": "dft", "known_error": "In our tests on 150 semiconductors to which it gave 1 to 4 eV, HSE06 missed the measured gap by 0.3 eV on average, and was up to about 1 eV too narrow in ionic ones."}, "notes": ["HSE06's band edges were sought on its k-mesh, at points where the ground state's bands lie at or near their edges, and where its own levels pointed to a narrower gap. So a place that symmetry doesn't fix is usually taken from those bands, and is only rough.", "Coordinates of k are in the reciprocal axes of the conventional cell."], "structure": {"cell": {"a": 11.02, "b": 6.049, "c": 11.066, "beta": 114.91}, "sites": [["Ga", "4e", 0, 0.0684, 0.25], ["P", "4e", 0, 0.5678, 0.25], ["Se", "8f", 0.0463, 0.2049, 0.9222], ["Se", "8f", 0.1731, 0.3423, 0.2954]], "relaxed_in": "r²SCAN+rVV10", "starting_structure": "a calculated one from the Open Quantum Materials Database"}, "values": {"band_gap_eV": 2.07, "gap_type": "indirect", "valence_top_at": "near k = (0.67, 0, −0.3)", "conduction_bottom_at": "zone-boundary point k = (1, 0, 0)", "least_direct_gap_eV": 2.16, "least_direct_gap_at": "zone-boundary point k = (1, 0, 0)", "band_gap_with_spin_orbit_eV": 2.07}, "ground_state": {"method": "r²SCAN+rVV10", "program": "dft", "energy_above_hull_meV_per_atom": 36, "band_gap_eV": 1.4, "magnetic_order": "none"}, "notes_on_the_results": {"notes": ["Spin–orbit coupling doesn't change the gap in r²SCAN on this structure, and so is taken not to change HSE06's.", "The remaining notes are on the crystal's structure and ground state.", "The crystal's relaxation began in space group P-1 with 12 atoms in the primitive cell, and ended within 0.03 Å of the higher symmetry of space group C2/c.", "The crystal lies 36 meV per atom above another structure of this formula, one built by analogy with a form of GaPS₄, in space group P2_1/c."]}, "run_times": {"this_property": ["HSE06 single point with band energies (12 atoms, 60 k-points, bands at 7 k-points): 42 s on 32 vCPUs (Intel Xeon).", "r²SCAN single point (12 atoms, 32 k-points): 14 s on 4 vCPUs (Intel Xeon).", "r²SCAN single point (12 atoms, 120 k-points): 8 s on 16 vCPUs (AMD EPYC).", "r²SCAN single point with band energies (12 atoms, 32 k-points, bands at 112 k-points): 10 s on 16 vCPUs (AMD EPYC).", "r²SCAN single point with band energies (12 atoms, 32 k-points, bands at 22 k-points): 35 s on 4 vCPUs (Intel Xeon).", "r²SCAN+SOC single point with band energies (12 atoms, 32 k-points, with a search for the band edges over many further k-points): 14 s on 16 vCPUs (AMD EPYC).", "Together these used 34 vCPU-minutes.", "Of these, the runs added for a study of the band edges with spin–orbit coupling (methods run: r²SCAN, r²SCAN+SOC) used 12 vCPU-minutes.", "A calculation may also rest on runs that weren't added for it."]}}